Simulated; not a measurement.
{"formula": "FeTiO3", "space_group": "P1", "property": "the band gap in LAK, TASK, mTASK or HLE17, semilocal stand-ins for a hybrid", "method": {"name": "a meta-GGA made for gaps, starting from the crystal as relaxed in r²SCAN+U (U = 2.5 eV on Fe and 1.4 eV on Ti)", "program": "VASP 6.6.1", "settings": {"functional": "HLE17"}, "run_in": "HLE17", "in_general": "Each meta-GGA is self-consistent on the ground state's structure and magnetic order, without spin–orbit coupling. Against measured gaps, our mean signed errors for s–p semiconductors and for insulators over 4.5 eV were: TASK +0.1 and −0.5 eV, mTASK +0.4 and +0.5, LAK −0.2 and −2.4, HLE17 −0.3 and −1.7, and r²SCAN −0.6 and −2.5. All were low for oxides with empty d shells, and TASK averaged −0.7 in oxides and fluorides. VASP gives the levels, and our own scripts find the band edges. Any check in GPAW calls Libxc through a wrapper of our own for LAK and HLE17, and makes some of its PAW files afresh.", "caveats": ["HLE17's authors scaled its exchange and correlation empirically, partly to match semiconductors' measured band gaps, and this crystal may have been among those used."]}, "values": {"band_gap_in_HLE17_in_eV": 0.96, "excess_of_the_least_direct_gap_over_the_band_gap_in_HLE17_in_eV": 0.05}, "structure": {"cell": {"a": 5.078, "b": 5.108, "c": 5.515, "alpha": 116.76, "beta": 90.01, "gamma": 119.75}, "sites": [["Fe", "1a", 0, 0, 0], ["Fe", "1a", 0.2949, 0.5789, 0.8706], ["Ti", "1a", 0.501, 0.9979, 0.497], ["Ti", "1a", 0.7912, 0.5811, 0.374], ["O", "1a", 0.0818, 0.7764, 0.1919], ["O", "1a", 0.2027, 0.8017, 0.6663], ["O", "1a", 0.426, 0.5145, 0.2059], ["O", "1a", 0.585, 0.4562, 0.6677], ["O", "1a", 0.6946, 0.1242, 0.2058], ["O", "1a", 0.8633, 0.0686, 0.6753]], "relaxed_in": "r²SCAN+U (U = 2.5 eV on Fe and 1.4 eV on Ti)", "starting_structure": "a measured one from the Crystallography Open Database"}, "notes_on_the_results": {"notes": ["Band gap in HLE17, by VASP, on the structure and in the magnetic order that r²SCAN+U gave: 0.96 eV, indirect. The least direct gap is 1.01 eV. That is in the zone of the magnetic cell, which is twice as large as the crystal's primitive cell and folds its bands. It has no U, but was started by a run in r²SCAN with one, in the ground state's filling of the d orbitals, and kept that filling.", "Band gap in r²SCAN+U itself, by our DFT code in the ground state: 1.99 eV, indirect.", "Moments within atomic spheres in HLE17: Fe 3.45 μB (r²SCAN+U has 3.41)."]}, "run_times": {"this_calculation": ["VASP, HLE17 ground state and band-edge search, including its r²SCAN+U start (20 atoms, 48 k-points, spin-polarised): 1.8 h on 16 vCPUs (Intel Xeon)."]}}